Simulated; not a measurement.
{"material": "amorphous Hf₆₃Y₃₇ oxide", "family": "amorphous high-κ oxides", "design": {"base": "Y", "second": "Hf", "second_percent": 63, "third": null, "third_percent": 0, "fourth": null, "fourth_percent": 0, "nitrogen": 0}, "nominal_atomic_percent": {"Hf": 22.38, "O": 64.48, "Y": 13.14}, "method": "One cell of this glass, which learned potentials quenched from the melt and DFT then relaxed. One cell's values scatter about the glass's. Springs kept the hot anions from pairing. So fast a quench leaves more disorder than a real glass has, and the composition may really crystallise or unmix. VASP then calculated the cells in r²SCAN+rVV10 at one k-point, without spin. A cell counts as relaxed if no force is over 0.15 eV/Å. A learned potential proposes how the ions follow a strain or a field, and directions in which it slides are pinned. That can leave one cell's modulus a fifth too high. The moduli are Voigt's averages, an upper bound. Neighbours are counted within 1.32 times the cation's usual distance to its three nearest anions, and their means are over the cations. The mean bond length averages each kind of bond's median. The formation energy is from the elements' crystals and molecules, whose runs had their own cutoff and k-meshes, with no correction. The electrons' responses are plain r²SCAN's. The spectrum is of independent electrons on a finer mesh, with the empty bands raised by HSE06's shift. Tauc's line is fitted where α is 30,000 to 200,000 per cm, and no gap is given where it ends well below the cells' lowest transitions. The index is at 633 nm, from ε∞ in a finite field, with that spectrum's dispersion.", "check_against_measurements": {"summary": "Against measurements on dense films and bulk glasses of oxides and oxynitrides, this method's mean error, and its root-mean-square error in a change, were: density 1% low and 5% (45 cases); Young's modulus 18% low and 21% (29 cases); index 1% high and 3% (34 cases); dielectric constant κ 3% low and 37% (76 cases); Tauc gap 13% low and 23% (31 cases, and 1 with no value). Over amorphous materials of all sorts, they were 1% high and 2% for 50 bond lengths, and 1% high and 13% for 53 coordination numbers. No formation energy or thermal conductivity was compared.", "properties": {"density": {"bar": "met", "least_change_taken_as_resolved": "12%"}, "Young's modulus": {"bar": "missed, with an error in a change of 21% (23% among films), against a bar of 11% and 64% for predicting no change", "least_change_taken_as_resolved": "26%"}, "refractive index": {"bar": "missed, with an error in a change of 4.1% among films, against a bar of 3.5% and 19% for predicting no change", "least_change_taken_as_resolved": "7%"}, "dielectric constant κ": {"bar": "missed, with an error in a change of 37% (45% among films), against a bar of 15% and 90% for predicting no change", "least_change_taken_as_resolved": "57%"}, "Tauc gap": {"bar": "missed, with an error in a change of 23%, against a bar of 9% and 39% for predicting no change", "least_change_taken_as_resolved": "26%"}, "mean bond length": {"bar": "missed, with an error in a change of 2.7% among films, against a bar of 2% and 22% for predicting no change", "least_change_taken_as_resolved": "4%"}, "mean coordination number": {"bar": "missed, with an error in a change of 13% (15% among films), against a bar of 10% and 69% for predicting no change", "least_change_taken_as_resolved": "17%"}}}, "atoms_in_the_cell": {"Hf": 22, "O": 62, "Y": 12}, "density_g_per_cm3": 7.739, "youngs_modulus_gpa": 132.406, "mean_coordination": 6.294, "mean_bond_length_angstrom": 2.172, "formation_energy_ev_per_atom": -3.767, "static_dielectric_constant": 18.212, "refractive_index": 2.024, "tauc_gap_ev": 5.409, "bulk_modulus_gpa": 89.819, "shear_modulus_gpa": 52.781, "electronic_dielectric_constant": 3.979, "hse06_gap_between_levels_at_gamma_ev": 5.33, "failures": [], "structure_from_the_learned_potential": {"cubic_cell_side_angstrom": 10.938, "positions_angstrom": {"Hf": [[4.311, 2.644, 10.115], [4.736, 5.011, 5.145], [2.335, 3.795, 7.316], [3.704, 8.189, 2.967], [4.357, 5.94, 9.619], [6.939, 3.746, 8.104], [1.049, 5.057, 10.113], [9.233, 6.354, 0.98], [6.347, 8.197, 5.228], [1.099, 10.324, 3.228], [5.189, 1.739, 6.44], [9.285, 3.289, 10.121], [3.079, 10.369, 5.832], [0.394, 4.69, 4.035], [10.677, 9.094, 7.78], [7.99, 5.492, 4.047], [3.354, 5.002, 1.94], [10.276, 7.487, 4.903], [8.237, 10.638, 6.295], [3.666, 10.864, 0.799], [9.824, 5.676, 7.677], [7.439, 7.536, 8.877]], "O": [[3.356, 9.789, 10.05], [9.472, 1.745, 0.48], [10.457, 0.283, 2.551], [0.539, 9.566, 9.59], [1.729, 9.466, 7.133], [10.912, 3.023, 2.928], [3.573, 5.529, 6.934], [0.197, 7.262, 6.826], [4.448, 3.527, 0.925], [0.824, 4.955, 7.943], [5.759, 4.453, 9.664], [3.834, 6.696, 4.513], [1.546, 1.968, 7.661], [8.288, 7.605, 4.433], [9.925, 5.282, 9.708], [3.7, 3.214, 5.808], [2.42, 1.031, 2.281], [6.437, 6.073, 5.336], [0.91, 3.477, 5.608], [9.86, 5.848, 3.018], [9.411, 7.659, 8.518], [1.792, 4.25, 0.892], [5.052, 2.566, 8.241], [2.663, 1.46, 10.542], [7.138, 8.783, 7.157], [0.226, 6.612, 0.426], [3.016, 4.12, 9.288], [2.2, 9.514, 1.721], [9.14, 3.511, 7.846], [4.89, 6.183, 0.613], [6.316, 3.448, 6.192], [1.453, 0.47, 4.953], [9.76, 9.243, 5.894], [4.211, 0.814, 4.886], [7.336, 6.185, 2.27], [7.657, 3.69, 3.287], [9.616, 5.394, 5.524], [2.537, 9.059, 4.36], [4.526, 8.895, 6.219], [4.984, 4.592, 3.207], [4.737, 9.378, 1.53], [3.85, 0.31, 7.527], [7.219, 9.963, 4.711], [8.66, 8.299, 1.402], [6.594, 0.501, 7.194], [5.272, 0.942, 10.877], [1.109, 6.479, 4.608], [2.447, 6.614, 9.756], [10.811, 8.752, 3.454], [2.339, 4.319, 3.518], [0.34, 3.088, 10.035], [5.699, 8.091, 3.344], [9.82, 0.093, 7.716], [7.579, 6.651, 10.638], [2.736, 6.91, 1.852], [6.924, 9.378, 9.948], [7.665, 0.311, 1.995], [9.016, 1.213, 5.191], [7.521, 2.396, 9.574], [8.616, 4.334, 0.751], [5.312, 7.441, 8.798], [7.684, 5.677, 7.935]], "Y": [[1.975, 0.174, 8.855], [1.632, 8.217, 0.055], [6.462, 4.471, 1.329], [5.277, 9.711, 8.337], [8.926, 1.955, 2.882], [2.528, 2.23, 4.183], [8.763, 9.638, 3.044], [10.455, 2.047, 6.692], [2.46, 7.259, 6.159], [0.811, 2.164, 1.04], [7.523, 0.475, 10.837], [6.443, 7.974, 1.122]]}}, "structure_relaxed_by_dft": {"cubic_cell_side_angstrom": 10.87, "positions_angstrom": {"Hf": [[4.338, 2.592, 10.027], [4.713, 4.98, 5.09], [2.351, 3.747, 7.282], [3.66, 8.141, 2.985], [4.281, 5.866, 9.385], [6.895, 3.718, 8.007], [1.053, 5.0, 10.054], [9.179, 6.315, 0.963], [6.262, 8.139, 5.219], [1.081, 10.272, 3.228], [5.155, 1.731, 6.348], [9.24, 3.238, 10.028], [3.019, 10.343, 5.834], [0.448, 4.717, 3.991], [10.577, 9.043, 7.777], [7.936, 5.46, 4.023], [3.405, 4.952, 1.854], [10.205, 7.46, 4.885], [8.16, 10.573, 6.27], [3.65, 10.793, 0.807], [9.771, 5.639, 7.628], [7.365, 7.478, 8.816]], "O": [[3.307, 9.701, 9.996], [9.431, 1.683, 0.439], [10.382, 0.281, 2.497], [0.485, 9.523, 9.595], [1.692, 9.412, 7.144], [0.064, 2.975, 2.963], [3.653, 5.5, 7.057], [0.18, 7.221, 6.825], [4.501, 3.389, 0.948], [0.836, 4.917, 7.886], [5.712, 4.406, 9.579], [3.844, 6.725, 4.605], [1.549, 1.941, 7.592], [8.224, 7.572, 4.406], [9.863, 5.231, 9.647], [3.679, 3.221, 5.736], [2.409, 1.003, 2.283], [6.41, 6.036, 5.326], [0.953, 3.507, 5.579], [9.825, 5.832, 2.998], [9.34, 7.598, 8.511], [1.791, 4.196, 0.907], [4.952, 2.638, 8.101], [2.658, 1.447, 10.502], [7.101, 8.751, 7.119], [0.249, 6.544, 0.435], [2.968, 4.05, 9.28], [2.192, 9.447, 1.731], [9.077, 3.461, 7.786], [4.8, 6.078, 0.515], [6.293, 3.431, 6.078], [1.369, 0.511, 4.964], [9.686, 9.194, 5.883], [4.149, 0.811, 4.825], [7.317, 6.148, 2.232], [7.602, 3.67, 3.258], [9.567, 5.361, 5.482], [2.492, 9.035, 4.366], [4.472, 8.882, 6.232], [5.012, 4.66, 3.158], [4.709, 9.311, 1.538], [3.809, 0.368, 7.502], [7.13, 9.91, 4.693], [8.59, 8.263, 1.348], [6.552, 0.548, 7.199], [5.245, 0.826, 10.657], [1.142, 6.484, 4.629], [2.402, 6.581, 9.624], [10.723, 8.708, 3.428], [2.41, 4.367, 3.515], [0.36, 3.03, 9.945], [5.665, 8.01, 3.317], [9.742, 0.121, 7.689], [7.504, 6.521, 10.561], [2.738, 6.852, 1.859], [6.883, 9.268, 9.913], [7.572, 0.349, 1.987], [8.948, 1.193, 5.119], [7.42, 2.402, 9.555], [8.654, 4.26, 0.784], [5.258, 7.426, 8.709], [7.627, 5.632, 7.856]], "Y": [[1.912, 0.187, 8.84], [1.635, 8.156, 0.067], [6.474, 4.448, 1.218], [5.224, 9.704, 8.359], [8.868, 1.967, 2.851], [2.464, 2.252, 4.129], [8.667, 9.59, 3.015], [10.424, 2.017, 6.571], [2.455, 7.234, 6.241], [0.799, 2.108, 1.028], [7.518, 0.433, 10.753], [6.358, 7.879, 1.094]]}}, "run_times": ["melt and quench on the learned potential PET-MAD-S 1.6 (with VASP's single points, to correct its pressure), 6 runs (96 to 104 atoms): 3,754 to 8,834 s each on 4 vCPUs (AMD EPYC, Intel Xeon).", "r²SCAN+rVV10 relaxation in VASP, 6 runs (96 to 104 atoms): 282 to 2,022 s each on 16 vCPUs (AMD EPYC, Intel Xeon).", "r²SCAN response to a field in VASP, 4 runs (96 to 104 atoms): 823 to 2,108 s each on 16 vCPUs (AMD EPYC, Intel Xeon).", "r²SCAN+rVV10 force constants in VASP, 4 runs (96 to 104 atoms): 548 to 1,080 s each on 16 vCPUs (AMD EPYC, Intel Xeon).", "r²SCAN+rVV10 elastic constants in VASP, 6 runs (96 to 104 atoms): 655 to 1,992 s each on 16 vCPUs (AMD EPYC, Intel Xeon).", "HSE06 levels in VASP, 4 runs (96 to 104 atoms): 265 to 337 s each on 16 vCPUs (AMD EPYC, Intel Xeon).", "r²SCAN optical spectrum in VASP, 4 runs (96 to 104 atoms): 811 to 2,467 s each on 16 vCPUs (AMD EPYC)."]}